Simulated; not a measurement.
{"formula": "KBiNiBr6", "space_group": "P312", "property": "magnetic ground state among collinear orders", "method": {"name": "r²SCAN+U+rVV10 (U = 2.4 eV on Ni)", "program": "dft", "known_error": "On oxides and halides with a U in our tests, it told rightly whether a magnet has a net moment or is an antiferromagnet in 158 of 184, missed measured ordered moments by 0.3 μB on average, and gave an order to 10 of 11 that really have none. Its competing phases and elements may have used any of our builds. Put on one zero, their energies agreed within 0.13 meV per atom in nine of ten, but about one magnetic run in fifty ended in another state."}, "notes": ["The moments are spins alone, and a site's is that within a sphere whose radius is about 0.4 of its atom's shortest bond.", "The values with spin–orbit coupling rest on a further run, with no atom moved and the spins started along c. All the others leave it out.", "In our tests on five chlorides and bromides, the gap in r²SCAN with a U was up to 1.5 eV too narrow.", "With spin–orbit coupling a gap in r²SCAN+U+rVV10 is usually too narrow, so it needn't be nearer the real one than the gap without."], "caution": "Some of these results are doubtful; see the notes after them.", "values": {"magnetic_order": "antiferromagnetic", "kind_of_order_is_decided_in_this_method": false, "net_moment_μB_per_formula_unit": 0.0, "site_moments_μB": {"Ni": [1.66, -1.66], "Br": [0.04, -0.04]}, "with_spin_orbit": {"sizes_of_spin_moments_μB": {"Ni": 1.66}}, "without_it_on_the_same_k_points": {"sizes_of_spin_moments_μB": {"Ni": 1.66}}, "list_of_orders": [{"order": "the ground state's order (spins opposed in none of the Ni–Ni pairs at 6.90 Å and 2/3 at 7.04 Å)", "energy_meV_per_magnetic_atom": -0.4}, {"order": "spins opposed in all of the Ni–Ni pairs at 6.90 Å and none at 7.04 Å", "energy_meV_per_magnetic_atom": -0.3}, {"order": "spins opposed in all of the Ni–Ni pairs at 6.90 Å and 2/3 at 7.04 Å", "energy_meV_per_magnetic_atom": -0.2}, {"order": "parallel spins", "energy_meV_per_magnetic_atom": 0}]}, "structure": {"cell": {"a": 7.042, "c": 6.897}, "sites": [["K", "1a", 0, 0, 0], ["Bi", "1d", "1/3", "2/3", 0.5], ["Ni", "1f", "2/3", "1/3", 0.5], ["Br", "6l", 0.3822, 0.0311, 0.7234]], "relaxed_in": "r²SCAN+U+rVV10 (U = 2.4 eV on Ni)", "starting_structure": "a calculated one from the Alexandria database"}, "ground_state": {"method": "r²SCAN+U+rVV10", "program": "dft", "energy_above_hull_meV_per_atom": 45}, "notes_on_the_results": {"notes": ["By their coarse meshes of k-points, the list's energies can be several meV off.", "The lowest orders that were compared lie within 1 meV per magnetic atom of each other, so in this method the crystal would order only below about 10 K, if at all, unless other pairs of spins couple more strongly.", "The magnetic order is undecided, since the lowest states are too close to rank with confidence. One of them has a net moment of 2.0 μB per formula unit, and the values are for another. Spins are parallel out to 6.90 Å, and opposed in 2/3 of the Ni–Ni pairs at 7.04 Å and in 2/3 at 9.86 Å. The spins form alternating (100) layers, 6.1 Å apart. With its spins parallel, the net moment is 2.00 μB per formula unit, which counts the spin outside the spheres too.", "This is the lowest state found from five collinear starts. The list's distances and energies, per Ni, are from rougher runs with fewer k-points, on the structure relaxed from parallel spins. With the full k-points, and relaxed only where that promised a gain, this state lies 0.3 meV per Ni below parallel spins. Relaxing this order promised next to no gain, so its structure is the one to which the parallel start relaxed. In the rougher runs, an opposed order at −0.2 meV per Ni has a gap in r²SCAN+U+rVV10 that is 0.07 eV wider than parallel spins'. The list leaves out the state without moments, which lies at +2168."]}}